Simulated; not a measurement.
{"formula": "InAlAs2", "space_group": "R3m", "property": "barrier to an ion's migration", "of": {"ion": "As", "charge": -3, "mechanism": "vacancy", "path": "the easiest"}, "method": {"name": "r²SCAN+rVV10 in a supercell, on paths from nudged elastic bands in the learned potential PET-MAD", "program": "The DFT code, with UPET 0.3.1 and ASE 3.30 for the paths", "known_error": "Ions with a charge of over 2, whose supercells err more, weren't tested against measurements, but plain r²SCAN missed 15 measured barriers of other vacancies by 0.12 eV on average."}, "caution": "The crystal's structure or ground state is in some doubt; see the notes after the results.", "structure": {"cell": {"a": 4.149, "c": 20.368}, "sites": [["In", "3a", 0, 0, 0], ["Al", "3a", 0, 0, 0.4989], ["As", "3a", 0, 0, 0.1293], ["As", "3a", 0, 0, 0.6186]], "relaxed_in": "r²SCAN+rVV10", "starting_structure": "a guess, made by putting other elements into another crystal's structure, and relaxing or resizing it with learned potentials"}, "values": {"barrier_eV": null}, "ground_state": {"method": "r²SCAN+rVV10", "program": "dft", "energy_above_hull_meV_per_atom": 25, "magnetic_order": "none"}, "notes_on_the_results": {"notes": ["No barrier is given, since with the charge of As as a simple ion, the vacancy's supercell has an empty level that is no higher than the top of the crystal's valence band, so the vacancy wouldn't keep that charge in r²SCAN+rVV10.", "The search ran in the learned potential PET-MAD, in a supercell of 64 atoms that repeats every 11.7 Å, with the crystal's lattice held. The vacancy is made by removing As³⁻, against a uniform background charge. A real vacancy may take a lower charge than that.", "As the potential relaxes it, without DFT, the vacancy is lowest at As2. It is 1.49 eV higher at As1.", "Energies are counted from the vacancy's lowest form, and the potential's values, with the same correction for the cell's size, are in brackets. Those values and all of the potential's other figures below come from structures that the potential relaxed and DFT didn't. The vacancy's hop calculated in r²SCAN+rVV10 is one from As2 to As2, of 4.15 Å along a, with its saddle at 2.98 eV (2.32).", "DFT's steps broke off before they had settled the saddle at 2.98 eV, so that energy is only the last step's, and is no result. The potential's own energies, on structures that it relaxed and DFT didn't, give 2.32 eV. Taken as they stand, DFT's give a path in the ab plane at 2.98 eV, which includes 0.00 eV for the cell's size, from structures that the potential relaxed and DFT didn't. That figure comes from a run that broke down, so it is no result.", "In the supercell the potential has 2.32 eV for the saddle that limits its own easiest path, and on the same structures, with no atom moved, a second potential, PET-OMat, has 1.62 eV.", "The remaining notes are on the crystal's structure and ground state.", "The crystal lies 25 meV per atom above another structure of this formula, one from Alexandria in space group I-42d.", "At its size, the gap in r²SCAN+rVV10 is typically 20 to 40% too narrow, by our tests, and can be under half the real one."]}, "run_times": {"this_property": ["The learned potential PET-MAD, relaxations and nudged elastic bands for a vacancy's hops, then single points of the smaller cell in PET-OMat (63 atoms, at least 4 paths, minima and saddles relaxed again with 255 atoms): 20 min on 16 vCPUs (AMD EPYC).", "The learned potential PET-MAD, finite-difference Hessian to precondition DFT's steps, 2 runs (63 atoms): 35 s each on 4 vCPUs (Intel Xeon).", "r²SCAN+rVV10 single point, 13 runs (63 atoms, 1 k-point, charged cell): 28 to 46 s each on 4 vCPUs (AMD EPYC), summing to 7.8 min.", "Together these used 6.0 vCPU-hours."]}}